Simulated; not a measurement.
{"material": "amorphous LaAlO₃", "defect": "W in place of Al", "method": "These results are calculated by density functional theory, in the hybrid HSE06 unless a key names another functional. The film is modelled by 6 periodic cells, with no surface, which were chosen from 8 for a low energy and a wide gap. First the learned potential PET-MAD-S 1.6 quenched them from the melt at about 60 K/ps, with springs to keep hot anions from pairing. r²SCAN then aged each by keeping whichever of over 100 local disturbances lowered it, and r²SCAN+rVV10 relaxed it to zero stress. Plain r²SCAN then relaxed its atoms once more. Each site is a random Al atom of a cell. The film only relaxes about the defect, and isn't melted or annealed with it, so an impurity that was there during growth may be bonded otherwise. Our plane-wave PAW DFT code relaxed each charge at fixed volume and spin, first in r²SCAN (500 eV) from distorted starts and from the neighbouring charges' structures, and then in HSE06 (450 eV) from the best of those, at the k-point (¼, ¼, ¼), with Γ too for the band edges. Spin–orbit coupling and zero-point motion are left out. Charged cells have Kumagai and Oba's correction, and vertical levels that of Gake et al., both in our own code, with the film's dielectric constants from perturbation theory in r²SCAN, at Γ in one to three of its cells.", "known_error": "In our tests, mostly on vacancies, H and main-group guests in oxides and nitrides, a site's thermodynamic level in HSE06 moved by 0.05 eV in VASP at the same structures (root mean square), by 0.2 in a cell four times as large, and by 0.2 with 60% more starts, which moved a mean of six sites by 0.1. Most hardly moved, and a few by 1 eV or more. Those starts moved HSE06's vertical levels by 0.4 eV, and formation energies in both HSE06 and r²SCAN by 0.2, apart from two sites in Si₃N₄. Where we compared them, HSE06's gaps of such cells lay from about 1.5 eV under measured ones (SiO₂ and AlN) to about 1 over (Nb₂O₅), so whether a level near an edge is in a real film's gap isn't settled.", "check_against_measurements": "In HSE06, eleven vertical levels in amorphous oxides were 0.9 eV from measured absorption, photoemission and detrapping energies (root mean square), which misses our bar of 0.6, though an absorption also has the attraction that these leave out. The error in a change was 1.2 eV, against 2.1 for predicting none. HSE06's thermodynamic levels in two silicate glasses failed against redox potentials in melts: under 80% of pairs were in order, and changes were worse than predicting none. A melt compensates each charge and these cells don't, and the errors follow the defect's charge, by about 1 eV for each unit.", "definitions": "A level is the Fermi level at which two relaxed charges are equal in energy, whatever barrier lies between them. A vertical level keeps the atoms of its first charge, and has no attraction between electron and hole. Each method's edges are its own highest filled and lowest empty levels of the same cell with nothing added. They can be tail states, and they and the film's own traps can lie on the miscoordinated atoms that a fast quench leaves. U is the level at which a charge gains an electron less that at which it loses one. It is given only at sites where every carrier is on or beside the defect, and the spin on the W changes in both steps with no bond between anions made or broken, so its mean needn't be the difference of the mean levels. A carrier counts as spread if under about half of it lies in a sphere of 15 atoms' volume. So small a cell can't hold a shallow, hydrogen-like state. A state with no unpaired electron is spin-restricted. Each method has its own state of each charge, which is the lowest that it found, except that one with a spread carrier has to be 0.7 eV lower to count, and one with a carrier trapped elsewhere 0.5 eV. Charges that weren't tried can be lower, as the film itself can trap further carriers. A bond is any contact within 0.45 Å of the covalent radii's sum that no third atom bridges at over 80°. Formation energies have the Fermi level at the method's own valence edge, and exchange atoms with bcc W and fcc Al. They leave out what the glass itself gained, where undoing the defect shows a gain. If the W held all the change, its formal valence would be the charge plus 3. An atom's spin or share is that in its Voronoi cell.", "charges_tried": ["+3", "+2", "+1", "0", "−1"], "site": "6 of 6", "place_angstrom": [6.97, 2.63, 9.95], "bonds_of_the_Al_that_was_there_in_r2scan": "O at 1.72, O at 1.74, O at 1.75, O at 1.79 Å", "the_host_cells_atoms_by_number_of_bonds_in_r2scan": {"Al": {"4": 16, "5": 5}, "La": {"6": 9, "7": 7, "8": 5}, "O": {"3": 21, "4": 41, "5": 1}}, "structure_before_relaxing_made_from_the_r2scan_host": {"lattice_angstrom": [[11.279, -0.109, -0.594], [-0.114, 11.239, 0.121], [-0.589, 0.108, 11.997]], "positions_angstrom": {"Al1": [9.94, 8.57, 10.46], "Al2": [1.31, 3.86, 5.98], "Al3": [10.45, 3.43, 3.3], "Al4": [5.85, 9.24, 1.19], "Al5": [0.14, 8.69, 5.21], "Al6": [9.59, 3.07, 6.33], "Al7": [3.1, 6.09, 8.29], "Al8": [7.46, 5.96, 12.18], "Al9": [9.51, 1.26, 1.74], "Al10": [7.73, 1.95, 4.01], "Al11": [1.02, 6.56, 10.64], "Al12": [4.09, 8.03, -1.28], "Al13": [3.2, 5.83, 5.51], "Al14": [5.57, 4.39, 4.13], "Al15": [6.9, 6.48, 2.33], "Al16": [8.65, 10.23, 0.07], "Al17": [3.39, 0.26, 1.31], "Al18": [0.38, 6.06, 7.49], "Al19": [2.9, 1.43, 7.67], "Al20": [5.07, 5.32, 10.15], "La21": [3.29, 6.24, 1.86], "La22": [3.0, 9.24, 7.44], "La23": [2.47, 3.36, 10.62], "La24": [6.49, 8.39, 9.4], "La25": [5.67, 3.47, 7.23], "La26": [9.36, 8.52, 7.25], "La27": [5.06, 0.09, 10.19], "La28": [9.08, 5.77, 5.07], "La29": [-0.38, 6.76, 2.0], "La30": [3.41, 9.26, 3.7], "La31": [6.19, -0.03, 6.46], "La32": [8.96, 0.56, 8.91], "La33": [5.91, 2.95, 1.12], "La34": [8.55, 9.72, 3.63], "La35": [10.47, 3.39, 11.4], "La36": [0.28, 0.66, 5.88], "La37": [0.44, 10.24, 2.09], "La38": [1.14, 11.13, 10.22], "La39": [2.35, 2.95, 2.93], "La40": [5.87, 7.34, 5.69], "La41": [8.49, 5.42, 9.06], "O42": [10.05, 6.24, 7.57], "O43": [7.8, 10.11, 7.71], "O44": [4.28, 4.52, 11.52], "O45": [10.02, 9.05, 0.05], "O46": [1.57, 4.68, 1.62], "O47": [5.45, 8.87, -0.49], "O48": [0.56, 2.77, 4.67], "O49": [4.42, 1.54, 6.82], "O50": [6.34, 4.17, 9.41], "O51": [10.55, 2.68, 1.72], "O52": [10.29, 0.15, 2.89], "O53": [5.69, 7.78, 2.22], "O54": [6.78, 5.72, 3.92], "O55": [6.08, 1.93, 11.24], "O56": [4.24, 6.98, 9.54], "O57": [7.68, 0.33, 4.65], "O58": [6.68, 1.51, 8.58], "O59": [2.32, 4.55, 4.65], "O60": [10.34, 9.75, 5.46], "O61": [2.46, 0.36, 2.83], "O62": [4.8, 9.48, 5.58], "O63": [2.11, 10.65, 0.44], "O64": [2.74, 9.44, 9.84], "O65": [7.03, 6.85, 7.61], "O66": [8.15, 7.94, 5.11], "O67": [3.2, 1.43, 9.42], "O68": [1.76, 11.21, 7.68], "O69": [3.74, 1.91, 0.81], "O70": [6.9, 5.05, 1.28], "O71": [7.93, 1.84, 2.27], "O72": [5.0, 10.03, 8.38], "O73": [-0.17, 7.5, 11.46], "O74": [1.76, 8.05, 2.31], "O75": [3.71, 7.02, 6.89], "O76": [9.73, 0.44, 0.22], "O77": [6.35, 2.88, 4.53], "O78": [10.95, 4.28, 6.1], "O79": [9.6, 5.23, -0.3], "O80": [10.29, 5.15, 3.21], "O81": [9.19, 2.9, 4.52], "O82": [7.48, 9.91, 1.35], "O83": [4.47, 4.18, 2.79], "O84": [6.51, 6.32, 10.75], "O85": [10.36, 9.87, 9.31], "O86": [1.48, 6.78, 8.87], "O87": [7.29, 10.44, 10.52], "O88": [0.49, 1.96, 10.84], "O89": [10.61, 8.47, 3.05], "O90": [1.66, 9.57, 5.23], "O91": [8.7, 2.83, 9.94], "O92": [10.01, 1.5, 6.92], "O93": [2.48, 7.03, 11.57], "O94": [4.65, 10.42, 1.75], "O95": [8.7, 7.77, 9.56], "O96": [3.88, 4.6, 8.82], "O97": [0.07, 7.25, 6.17], "O98": [4.83, 4.97, 5.63], "O99": [0.63, 4.86, 10.64], "O100": [8.22, 4.0, 6.88], "O101": [8.39, 7.03, 1.53], "O102": [3.68, 6.97, 4.21], "O103": [1.99, 5.31, 6.94], "O104": [1.78, 2.51, 6.96], "W105": [6.97, 2.63, 9.95]}}, "gap_in_hse06_ev": 5.2, "gap_in_r2scan_ev": 4.15, "levels": [{"charges": "+3/+2", "above_valence_edge_in_hse06_ev": 2.55, "below_conduction_edge_in_hse06_ev": 2.65, "above_valence_edge_in_r2scan_ev": 1.96}, {"charges": "+2/+1", "above_valence_edge_in_hse06_ev": 3.47, "below_conduction_edge_in_hse06_ev": 1.73, "above_valence_edge_in_r2scan_ev": 2.65}, {"charges": "+1/0", "above_valence_edge_in_hse06_ev": 2.94, "below_conduction_edge_in_hse06_ev": 2.26, "above_valence_edge_in_r2scan_ev": 2.32}, {"charges": "0/−1", "above_valence_edge_in_hse06_ev": 4.03, "below_conduction_edge_in_hse06_ev": 1.17, "above_valence_edge_in_r2scan_ev": 3.23}, {"charges": "+2/0", "above_valence_edge_in_hse06_ev": 3.2, "below_conduction_edge_in_hse06_ev": 2.0, "above_valence_edge_in_r2scan_ev": 2.48}], "vertical_levels": [{"from_charge": "+3", "to_charge": "+2", "above_valence_edge_in_hse06_ev": 4.01, "below_conduction_edge_in_hse06_ev": 1.19}, {"from_charge": "+2", "to_charge": "+3", "above_valence_edge_in_hse06_ev": 1.29, "below_conduction_edge_in_hse06_ev": 3.91}, {"from_charge": "+2", "to_charge": "+1", "above_valence_edge_in_hse06_ev": 4.69, "below_conduction_edge_in_hse06_ev": 0.51}, {"from_charge": "+1", "to_charge": "+2", "above_valence_edge_in_hse06_ev": 0.63, "below_conduction_edge_in_hse06_ev": 4.57}, {"from_charge": "+1", "to_charge": "0", "above_valence_edge_in_hse06_ev": 4.67, "below_conduction_edge_in_hse06_ev": 0.53}, {"from_charge": "0", "to_charge": "+1", "above_valence_edge_in_hse06_ev": 1.53, "below_conduction_edge_in_hse06_ev": 3.68}, {"from_charge": "0", "to_charge": "−1", "above_valence_edge_in_hse06_ev": 5.11, "below_conduction_edge_in_hse06_ev": 0.09}, {"from_charge": "−1", "to_charge": "0", "above_valence_edge_in_hse06_ev": 2.87, "below_conduction_edge_in_hse06_ev": 2.33}], "u_by_charge_in_hse06_ev": {"+2": 0.92, "+1": -0.53, "0": 1.09}, "states_in_hse06": [{"charge": "+3", "unpaired_electrons": 0, "lowest_of_the_charges_tried_at_fermi_levels": "below 2.55 eV", "formation_energy_in_r2scan_ev": -1.66, "correction_included_in_hse06_ev": 1.51, "bonds_of_the_added_W": "O at 1.80, O at 1.86, O at 1.89, O at 1.95, O at 2.00, O at 2.06 Å", "unpaired_electrons_tried_in_either_method": [0], "starts": {"HSE06": 1, "r²SCAN": 9}, "largest_force_ev_per_angstrom": 0.035, "relaxed_positions_of_atoms_that_moved_over_0.15_angstrom": {"Al8": [6.93, 5.7, 12.15], "Al20": [5.13, 5.36, 9.91], "La25": [5.79, 3.38, 7.08], "La29": [-0.45, 6.93, 2.1], "La31": [6.08, -0.13, 6.38], "La33": [5.95, 2.91, 1.35], "La41": [8.52, 5.53, 8.86], "O42": [10.03, 6.32, 7.42], "O44": [5.16, 3.86, 11.05], "O46": [1.71, 4.44, 1.47], "O50": [6.45, 4.34, 9.08], "O53": [5.82, 7.99, 2.46], "O55": [6.37, 1.68, 11.56], "O58": [6.5, 1.73, 8.97], "O69": [3.92, 1.87, 0.77], "O70": [6.08, 5.37, 1.19], "O73": [-0.3, 7.3, 11.47], "O79": [8.33, 4.09, -0.33], "O83": [4.44, 4.02, 2.87], "O88": [0.61, 2.0, 11.02], "O101": [8.3, 6.6, 1.39], "W105": [6.87, 2.94, 10.37]}}, {"charge": "+2", "unpaired_electrons": 1, "carriers": "on or beside the defect", "lowest_of_the_charges_tried_at_fermi_levels": "above 2.55 eV and below 3.20 eV", "formation_energy_in_r2scan_ev": 0.3, "correction_included_in_hse06_ev": 0.74, "bonds_of_the_added_W": "O at 1.83, O at 1.89, O at 1.91, O at 2.01, O at 2.02, O at 2.40 Å", "atoms_with_most_spin": [{"atom": "W105", "spin": 0.69}], "unpaired_electrons_tried_in_either_method": [1], "starts": {"HSE06": 1, "r²SCAN": 14}, "largest_force_ev_per_angstrom": 0.018, "relaxed_positions_of_atoms_that_moved_over_0.15_angstrom": {"Al4": [5.9, 9.38, 1.25], "Al8": [6.94, 5.71, 12.22], "Al9": [9.25, 1.45, 1.5], "Al15": [6.94, 6.62, 2.42], "Al16": [8.58, 10.52, -0.07], "La21": [3.43, 6.14, 1.82], "La27": [4.99, 0.0, 10.06], "La29": [-0.17, 6.65, 2.2], "La33": [5.81, 3.08, 1.2], "La34": [8.49, 9.73, 3.48], "La41": [8.42, 5.5, 8.86], "O45": [10.08, 9.56, -0.19], "O49": [4.47, 1.46, 6.96], "O52": [10.01, 0.02, 2.19], "O53": [6.13, 8.18, 2.56], "O55": [5.88, 1.8, 11.36], "O58": [6.76, 1.59, 8.8], "O60": [10.31, 9.83, 5.31], "O70": [6.1, 5.59, 1.29], "O71": [7.79, 2.03, 2.28], "O73": [-0.34, 7.45, 11.52], "O76": [9.1, 1.09, -0.25], "O77": [6.35, 2.85, 4.71], "O79": [8.07, 3.93, -0.09], "O82": [7.5, 10.11, 1.22], "O83": [4.46, 4.04, 2.93], "O85": [10.41, 9.84, 9.15], "O87": [7.18, 10.44, 10.4], "O88": [0.51, 1.96, 11.0], "O91": [8.9, 3.08, 9.75], "O101": [8.44, 6.56, 1.42], "W105": [7.17, 2.7, 10.44]}}, {"charge": "+1", "unpaired_electrons": 0, "carriers": "on or beside the defect", "formation_energy_in_r2scan_ev": 2.94, "correction_included_in_hse06_ev": 0.28, "bonds_of_the_added_W": "O at 1.83, O at 1.84, O at 1.85, O at 1.90 Å", "other_minima": [{"uncorrected_energy_over_this_in_hse06_ev": 0.1, "unpaired_electrons": 2}], "unpaired_electrons_tried_in_either_method": [0, 2], "starts": {"HSE06": 3, "r²SCAN": 19}, "largest_force_ev_per_angstrom": 0.015, "relaxed_positions_of_atoms_that_moved_over_0.15_angstrom": {"Al8": [7.38, 5.63, 12.14], "Al20": [4.89, 5.48, 10.31], "La27": [4.89, -0.1, 10.1], "O44": [4.1, 4.57, 11.56], "O50": [7.19, 3.79, 11.69], "O53": [5.79, 7.94, 2.39], "O55": [5.7, 1.73, 11.26], "O58": [6.66, 1.58, 8.76], "O70": [6.52, 5.26, 1.24], "O79": [9.69, 5.35, -0.39], "O84": [6.52, 6.12, 10.59], "O91": [8.77, 2.82, 9.78], "O96": [4.18, 4.68, 8.82], "O101": [8.4, 6.82, 1.48], "W105": [7.02, 2.6, 10.31]}}, {"charge": "0", "unpaired_electrons": 1, "carriers": "on or beside the defect", "lowest_of_the_charges_tried_at_fermi_levels": "above 3.20 eV and below 4.03 eV", "formation_energy_in_r2scan_ev": 5.26, "bonds_of_the_added_W": "O at 1.82, O at 1.87, O at 1.93, O at 2.21 Å", "atoms_with_most_spin": [{"atom": "W105", "spin": 0.77}, {"atom": "O50", "spin": 0.11, "from_the_added_atom_angstrom": 1.9, "bonds": "W at 1.93, Al at 1.94, La at 2.41, La at 2.67 Å"}], "other_minima": [{"uncorrected_energy_over_this_in_hse06_ev": 0.67, "unpaired_electrons": 3}], "unpaired_electrons_tried_in_either_method": [1, 3], "starts": {"HSE06": 2, "r²SCAN": 22}, "largest_force_ev_per_angstrom": 0.016, "relaxed_positions_of_atoms_that_moved_over_0.15_angstrom": {"Al1": [9.9, 8.74, 10.29], "Al3": [10.35, 3.24, 3.36], "Al6": [8.92, 2.58, 6.4], "Al9": [9.31, 1.33, 1.44], "Al10": [7.6, 1.78, 3.87], "Al16": [8.47, 10.45, -0.14], "La24": [6.43, 8.34, 9.26], "La25": [5.83, 3.45, 7.33], "La26": [9.38, 8.54, 7.08], "La27": [4.78, -0.13, 10.12], "La28": [9.12, 5.61, 5.2], "La29": [-0.35, 6.54, 2.2], "La31": [6.12, -0.11, 6.24], "La32": [8.73, 0.46, 8.69], "La33": [5.83, 3.05, 1.23], "La34": [8.56, 9.55, 3.38], "La36": [0.35, 0.73, 6.03], "La37": [0.52, 10.04, 1.94], "O43": [7.65, 9.99, 7.56], "O45": [10.01, 9.58, -0.29], "O49": [4.59, 1.52, 7.14], "O50": [6.41, 4.02, 9.61], "O52": [10.02, -0.12, 2.09], "O55": [5.76, 1.76, 11.27], "O57": [7.51, 0.1, 4.31], "O58": [7.5, 1.68, 7.01], "O60": [10.3, 9.86, 5.27], "O62": [4.72, 9.36, 5.52], "O67": [3.07, 1.46, 9.5], "O69": [3.7, 1.97, 0.96], "O71": [7.84, 1.93, 2.16], "O73": [-0.15, 7.75, 11.34], "O76": [9.01, 0.99, -0.28], "O77": [6.25, 2.78, 4.34], "O78": [11.08, 4.54, 5.95], "O80": [10.15, 4.95, 3.22], "O81": [9.08, 2.61, 4.56], "O82": [7.42, 9.97, 1.17], "O85": [10.32, 9.96, 9.02], "O87": [7.04, 10.46, 10.32], "O88": [0.59, 2.04, 11.03], "O91": [8.88, 3.0, 9.78], "O92": [10.16, 1.49, 7.0], "O97": [0.25, 7.49, 6.31], "O100": [8.25, 4.15, 6.83], "W105": [7.23, 2.55, 10.55]}}, {"charge": "−1", "unpaired_electrons": 2, "carriers": "on or beside the defect", "lowest_of_the_charges_tried_at_fermi_levels": "above 4.03 eV", "formation_energy_in_r2scan_ev": 8.5, "correction_included_in_hse06_ev": -0.11, "bonds_of_the_added_W": "O at 1.93, O at 1.94, O at 1.96, O at 2.25 Å", "atoms_with_most_spin": [{"atom": "W105", "spin": 1.42}, {"atom": "O55", "spin": 0.12, "from_the_added_atom_angstrom": 1.9, "bonds": "W at 1.94, La at 2.29, La at 2.33 Å"}], "unpaired_electrons_tried_in_either_method": [0, 2, 4], "starts": {"HSE06": 1, "r²SCAN": 16}, "largest_force_ev_per_angstrom": 0.053, "relaxed_positions_of_atoms_that_moved_over_0.15_angstrom": {"Al1": [9.89, 8.73, 10.3], "Al3": [10.34, 3.23, 3.35], "Al6": [8.93, 2.6, 6.4], "Al9": [9.31, 1.32, 1.44], "Al10": [7.6, 1.77, 3.89], "Al16": [8.48, 10.43, -0.12], "La25": [5.83, 3.4, 7.36], "La27": [4.85, -0.05, 10.14], "La28": [9.13, 5.63, 5.2], "La29": [-0.31, 6.51, 2.18], "La31": [6.14, -0.13, 6.25], "La32": [8.72, 0.53, 8.73], "La34": [8.57, 9.53, 3.38], "La36": [0.32, 0.72, 6.05], "La37": [0.52, 10.02, 1.95], "O43": [7.67, 10.01, 7.58], "O44": [4.2, 4.64, 11.65], "O45": [10.02, 9.55, -0.26], "O49": [4.57, 1.49, 7.11], "O50": [6.35, 4.03, 9.62], "O52": [10.03, -0.13, 2.1], "O55": [5.59, 1.75, 11.36], "O57": [7.53, 0.09, 4.32], "O58": [7.5, 1.68, 6.98], "O60": [10.3, 9.83, 5.28], "O61": [2.35, 0.26, 2.81], "O62": [4.74, 9.34, 5.51], "O67": [3.06, 1.46, 9.48], "O69": [3.65, 1.97, 1.01], "O73": [-0.16, 7.74, 11.34], "O74": [1.8, 7.91, 2.31], "O76": [9.01, 0.98, -0.28], "O77": [6.24, 2.75, 4.34], "O78": [11.05, 4.49, 5.99], "O80": [10.16, 4.94, 3.22], "O81": [9.08, 2.61, 4.56], "O82": [7.42, 9.96, 1.19], "O85": [10.31, 9.96, 9.05], "O87": [7.08, 10.42, 10.35], "O88": [0.57, 2.01, 11.02], "O91": [8.89, 3.01, 9.74], "O92": [10.15, 1.5, 7.0], "O97": [0.13, 7.39, 6.26], "O100": [8.22, 4.17, 6.81], "W105": [7.16, 2.55, 10.55]}}]}